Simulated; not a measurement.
{"series": "Ions by the loss of Cl from SiCl4L (L neutral), in the gas", "what_changes": "the ligand L", "about": "These values are gathered from the members' own records, and the series may have further members that aren't given here. A pair of members is compared in the methods that have both. The methods disagree on it if two put it in opposite orders, each by more than any stated margin, and it's otherwise too close to tell if one is within that margin. Signs are counted likewise. A percentage is null where the mean size is within the margin. Agreement between methods doesn't show that they're right.", "quantities": [{"quantity": "the threshold at 0 K of dissociative attachment, with the electron on what is lost, in eV"}, {"quantity": "the threshold at 0 K of dissociative ionisation, in eV", "methods_and_checks": ["A threshold is the least energy that an electron has to bring for the parts at rest, with no barrier or resonance calculated, and a negative one means that the step gives out energy. Single points in PySCF, in a triple-zeta basis with diffuse functions (quadruple zeta for CCSD(T)), on ωB97X-D3(BJ) structures, with a shared spin–orbit shift and, unless the value is vertical, zero-point energy. A member may never have been made. Each ion has the lowest form that any start reached. Other isomers weren't searched for, and may lie lower. The check that follows covers only the members that are marked as within it. On 16 measured thresholds of dissociative ionisation (of halomethanes, three hydrides and three carbonyls), ωB97M-V is off by a mean of 0.25 eV (2.1%), which passes the limit of 3% that was set beforehand, as do its trends."], "members": [{"member": "e⁻ + SiCl4(PMe3) → SiCl3(PMe3)⁺ + Cl + 2 e⁻ (L = PMe3, trimethylphosphine)", "ωB97M-V": 9.01, "PBE0-D3(BJ)": 8.95, "r²SCAN-D4": 8.97, "B2GP-PLYP-D3(BJ)": 8.88}, {"member": "e⁻ + SiCl4(NHMe2) → SiCl3(NHMe2)⁺ + Cl + 2 e⁻ (L = NHMe2, dimethylamine)", "ωB97M-V": 9.18, "PBE0-D3(BJ)": 9.17, "r²SCAN-D4": 9.19, "B2GP-PLYP-D3(BJ)": 9.06, "CCSD(T)": 9.14}], "agreement": {"margin": 0.05, "all methods": {"on_each_member's_sign": {"agree": 2, "disagree": 0}, "on_each_pair's_order": {"agree": 1, "disagree": 0}}, "PBE0-D3(BJ) against ωB97M-V": {"on_each_member's_sign": {"agree": 2, "disagree": 0}, "on_each_pair's_order": {"agree": 1, "disagree": 0}, "mean_difference": -0.035, "mean_absolute_difference_as_percent_of_the_mean_size": 0.4, "mean_absolute_difference_in_changes_between_members_as_percent_of_their_mean_size": 29.4}, "r²SCAN-D4 against ωB97M-V": {"on_each_member's_sign": {"agree": 2, "disagree": 0}, "on_each_pair's_order": {"agree": 1, "disagree": 0}, "mean_difference": -0.015, "mean_absolute_difference_as_percent_of_the_mean_size": 0.3, "mean_absolute_difference_in_changes_between_members_as_percent_of_their_mean_size": 29.4}, "B2GP-PLYP-D3(BJ) against ωB97M-V": {"on_each_member's_sign": {"agree": 2, "disagree": 0}, "on_each_pair's_order": {"agree": 1, "disagree": 0}, "mean_difference": -0.125, "mean_absolute_difference_as_percent_of_the_mean_size": 1.4, "mean_absolute_difference_in_changes_between_members_as_percent_of_their_mean_size": 5.9}}}, {"quantity": "the threshold at 0 K of dissociative attachment, with the electron on what remains, in eV"}]}